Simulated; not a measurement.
{"formula": "LaScO3", "space_group": "R-3c", "property": "orbital make-up of the electronic states", "method": {"name": "r²SCAN, with Löwdin's projections of the states", "program": "our DFT code", "known_error": "In our tests on 61 crystals, our DFT code and VASP agreed within 0.05 eV on a centre and 1 point on a share nine times in ten, but another choice of orbitals often changes a share by 10 to 60% of itself, and typically moves a centre by 0.1 eV, or by 0.3 for an early metal's d and 0.7 for a metal's p."}, "notes": ["Our DFT code projects the states on free atoms' orbitals, made orthogonal by Löwdin's method, and our own script averages over energy, so counts and shares are approximate.", "A shell's centre is the mean energy of the middle 80% of its filled states, over all its element's atoms, and its marks are the means around their 10% and 90% points. Its count includes its share of the bonds, so a formally empty shell has one too.", "What a shell has below the lowest energy that is counted, as in the 2s bands of N, O and F, is left out, so its count can be short.", "Energies are from the valence-band top, and states are counted down to −12 eV. A shell may have gaps between its marks, so its centre is a mean and needn't be a level. Weight in a distant band can pull a mark far out, and the centre too.", "The shares of the highest filled and the lowest empty state are means over any states that are degenerate with them. Those within 0.3 eV can differ, since a flatter band nearby can outweigh that state.", "The rest of the states lies in shells that aren't named, such as most elements' outer s, or in no orbital, as between the atoms. Most metals' empty p shells aren't projected on, so their neighbours' counts and shares take in part of that weight.", "The d shells of La and Sc are wide enough to take in part of the neighbours' states, so their weight in the filled states can be too high.", "The f shell of La is empty in the free atom, so its count is mixed in from other states, and its weight in the filled states depends much on the projection.", "r²SCAN puts the empty f levels of La too low, so their share of the lowest empty states can be too high.", "The remaining notes are on the crystal's structure and ground state.", "The gap in r²SCAN is typically 20 to 30% too narrow, by our tests."], "values": {"filled_shells": {"La 5d": {"electrons_per_atom": 1.2, "centre_eV": -2.23, "lower_mark_eV": -3.2, "upper_mark_eV": -0.9}, "La 4f": {"electrons_per_atom": 0.2, "centre_eV": -1.4, "lower_mark_eV": -2.7, "upper_mark_eV": -0.6}, "Sc 3d": {"electrons_per_atom": 1.2, "centre_eV": -2.31, "lower_mark_eV": -3.2, "upper_mark_eV": -1.2}, "O 2p": {"electrons_per_atom": 4.9, "centre_eV": -1.71, "lower_mark_eV": -3.0, "upper_mark_eV": -0.5}}, "shares_within_0.3_eV_of_the_valence_band_top_percent": {"O 2p": 93, "La 5d": 2, "Sc 3d": 1, "La 4f": 1, "the rest": 3}, "shares_within_0.3_eV_of_the_conduction_band_bottom_percent": {"La 4f": 51, "Sc 3d": 35, "La 5d": 10, "O 2p": 3, "the rest": 1}, "shares_of_the_highest_filled_state_percent": {"O 2p": 98, "the rest": 1}, "shares_of_the_lowest_empty_state_percent": {"Sc 3d": 69, "La 5d": 18, "La 4f": 7, "O 2p": 3, "the rest": 3}}, "structure": {"cell": {"a": 5.765, "c": 13.853}, "sites": [["La", "6a", 0, 0, 0.25], ["Sc", "6b", 0, 0, 0], ["O", "18e", 0.41, 0, 0.25]], "relaxed_in": "r²SCAN", "starting_structure": "a calculated one from the Open Quantum Materials Database"}, "ground_state": {"method": "r²SCAN", "program": "our DFT code", "energy_above_hull_meV_per_atom": 22, "magnetic_order": "none"}, "notes_on_the_results": {"notes": ["The remaining notes are on the crystal's structure and ground state.", "The crystal lies 22 meV per atom above another structure of this formula, a measured one (COD 1532823) in space group Pnma."]}, "run_times": {"this_property": ["Our DFT code, r²SCAN single point with density of states (10 atoms, 6×6×6 k-mesh, 12×12×12 k-mesh for the density of states): 8 s on 16 vCPUs (AMD EPYC)."]}}